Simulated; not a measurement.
{"material": "amorphous Si₀.₆La₀.₄O₁.₈ on monolayer MoS₂", "family": "amorphous insulators on monolayer channels", "design": {"channel": "MoS2", "host": "Si", "guest": "La", "share": 0.4, "nitrogen": 0}, "what": "one cell of amorphous Si₀.₆La₀.₄O₁.₈", "formula": "La16O72Si24", "method": "Quenched from the melt with the learned potential PET-MAD, which also gave the vibrations, and relaxed with its cell in r²SCAN (our DFT code). The gap with vibrations is from one snapshot, so its difference from the gap at rest is noisy. A gap is at Γ. It passes over one filled level for every 20 anions, and up to as many empty ones that are spread over fewer than ten atoms. The optical permittivity is from r²SCAN in VASP.", "check_against_measurements": {"summary": "This method failed its check, against 20 barriers for holes by photoemission on MoS₂ and WS₂ of one or more layers. A change of insulator was 1.31 eV off (root mean square), where 0.5 was allowed and predicting no change gives 1.28. The values were 1.0 eV off, and the worst, one each of TiO₂ and ZnO, 2.5 eV. Three changes of channel on silica were 0.95 eV off, against 0.57. Six conduction edges by internal photoemission were from 0.4 eV too low to 1.4 eV too high. These figures are from before hydrogen was tethered to the anions in the melt. The channel's gap, which the barrier for electrons subtracts, is unchecked, as are the density, the permittivity and the bonds.", "properties": {}}, "caveats": ["By our own rule, a cell is partly crystallised if its cations' strongest Bragg peak is over half a perfect crystal's. Glassy ones have 0.15 to 0.4 of it, and some lie between.", "The hybrid's gaps of these glasses can miss those of real films by about 2 eV either way. Silica's is 9.9 eV against a measured 8.9 (Afanas'ev and Stesmans, 2000)."], "quench_ps": 13.8, "partly_crystallised": false, "density_g_cm3": 4.095, "optical_permittivity_zz": 2.964, "gap_ev": {"r2scan": 4.725, "hse06": 5.968, "dielectric_dependent_pbe0": 7.557, "dielectric_dependent_pbe0_with_vibrations": 7.269}, "cations": {"La": {"anions_around": 7.25, "median_bond_angstrom": 2.502}, "Si": {"anions_around": 4.0, "median_bond_angstrom": 1.628}}, "largest_force_left_ev_angstrom": 0.033, "structure_from_learned_potential": {"lattice_angstrom": [[11.798, 0.0, 0.0], [0.0, 11.798, 0.0], [0.0, 0.0, 11.798]], "sites_fractional": [["O", 0.8997, 0.7903, 0.6867], ["O", 0.4, 0.8735, 0.5785], ["O", 0.1491, 0.5908, 0.0392], ["Si", 0.3615, 0.6784, 0.3482], ["La", 0.8694, 0.776, 0.8839], ["O", 0.9024, 0.5766, 0.86], ["O", 0.8515, 0.8508, 0.2232], ["Si", 0.7653, 0.7395, 0.2099], ["La", 0.6132, 0.7749, 0.4563], ["O", 0.5683, 0.2129, 0.7561], ["La", 0.23, 0.9763, 0.0716], ["O", 0.9647, 0.7531, 0.0585], ["O", 0.2338, 0.6777, 0.3949], ["La", 0.647, 0.0614, 0.8727], ["La", 0.0164, 0.9015, 0.5297], ["La", 0.9997, 0.238, 0.6617], ["Si", 0.1417, 0.6317, 0.4854], ["O", 0.1476, 0.6384, 0.818], ["Si", 0.2972, 0.2272, 0.1089], ["O", 0.4164, 0.3469, 0.8693], ["O", 0.2215, 0.8, 0.9521], ["O", 0.0436, 0.483, 0.7004], ["Si", 0.6115, 0.2894, 0.3926], ["Si", 0.9397, 0.0447, 0.9538], ["O", 0.515, 0.3926, 0.3792], ["O", 0.8371, 0.6312, 0.2478], ["O", 0.0046, 0.9422, 0.8792], ["La", 0.7244, 0.042, 0.2178], ["O", 0.622, 0.2202, 0.2766], ["O", 0.4005, 0.3156, 0.1298], ["O", 0.5643, 0.5446, 0.0626], ["O", 0.8439, 0.1, 0.8793], ["O", 0.1382, 0.8675, 0.6961], ["O", 0.3897, 0.0605, 0.6944], ["O", 0.718, 0.0158, 0.42], ["Si", 0.9583, 0.8678, 0.1337], ["Si", 0.6204, 0.7542, 0.7842], ["O", 0.2409, 0.4572, 0.274], ["O", 0.1807, 0.3041, 0.0698], ["O", 0.5958, 0.2422, 0.9668], ["O", 0.6866, 0.7137, 0.6668], ["La", 0.3294, 0.865, 0.7884], ["O", 0.4632, 0.9482, 0.9145], ["O", 0.0364, 0.7154, 0.486], ["O", 0.6181, 0.9774, 0.0668], ["O", 0.5883, 0.1958, 0.495], ["Si", 0.4532, 0.0077, 0.5907], ["Si", 0.0927, 0.9721, 0.7713], ["O", 0.0077, 0.4748, 0.2595], ["O", 0.4075, 0.0321, 0.4579], ["Si", 0.6789, 0.0889, 0.5279], ["O", 0.2089, 0.9384, 0.4481], ["O", 0.31, 0.1486, 0.9971], ["O", 0.9315, 0.3222, 0.484], ["O", 0.6116, 0.4194, 0.8158], ["La", 0.6053, 0.3511, 0.1241], ["La", 0.4443, 0.53, 0.7727], ["O", 0.4897, 0.7437, 0.7524], ["La", 0.6915, 0.3367, 0.646], ["O", 0.769, 0.1442, 0.6121], ["O", 0.0234, 0.119, 0.4392], ["Si", 0.2108, 0.6636, 0.9396], ["O", 0.1901, 0.2189, 0.6069], ["O", 0.8865, 0.963, 0.0535], ["O", 0.5247, 0.7694, 0.0334], ["O", 0.388, 0.6457, 0.2233], ["O", 0.7337, 0.708, 0.0746], ["O", 0.5901, 0.9996, 0.5976], ["O", 0.403, 0.9288, 0.1331], ["O", 0.3386, 0.6114, 0.9264], ["Si", 0.3387, 0.9048, 0.4536], ["Si", 0.6099, 0.6647, 0.0197], ["Si", 0.8188, 0.7066, 0.6178], ["Si", 0.0734, 0.2573, 0.9944], ["O", 0.2029, 0.6196, 0.6082], ["O", 0.2004, 0.027, 0.8352], ["La", 0.2822, 0.2174, 0.7909], ["Si", 0.1663, 0.5438, 0.7189], ["O", 0.9119, 0.2294, 0.2699], ["La", 0.2285, 0.1541, 0.4247], ["O", 0.0166, 0.0433, 0.6828], ["La", 0.8509, 0.513, 0.4039], ["O", 0.1054, 0.3009, 0.3532], ["O", 0.1006, 0.5044, 0.449], ["O", 0.2636, 0.453, 0.7399], ["La", 0.331, 0.5059, 0.1078], ["Si", 0.5, 0.9062, 0.0424], ["O", 0.7194, 0.3596, 0.4372], ["Si", 0.8663, 0.2867, 0.1505], ["O", 0.5336, 0.469, 0.5904], ["O", 0.6467, 0.6578, 0.8828], ["O", 0.8514, 0.5708, 0.6337], ["O", 0.7804, 0.1927, 0.1036], ["O", 0.0913, 0.2724, 0.8608], ["O", 0.8057, 0.7398, 0.4871], ["O", 0.9653, 0.3233, 0.0558], ["Si", 0.9824, 0.2399, 0.3885], ["O", 0.3986, 0.8146, 0.37], ["O", 0.6549, 0.7852, 0.2738], ["O", 0.0714, 0.9176, 0.1821], ["Si", 0.9134, 0.5035, 0.7449], ["Si", 0.5365, 0.5076, 0.4595], ["La", 0.9539, 0.548, 0.0884], ["O", 0.2625, 0.1479, 0.2162], ["O", 0.8013, 0.406, 0.1688], ["O", 0.0393, 0.1216, 0.0139], ["Si", 0.546, 0.3056, 0.8564], ["O", 0.8614, 0.3779, 0.741], ["O", 0.4419, 0.6104, 0.4409], ["O", 0.688, 0.865, 0.8268], ["O", 0.6511, 0.5774, 0.4285], ["Si", 0.1211, 0.4383, 0.3273]]}, "structure_after_r2scan": {"lattice_angstrom": [[12.058, -0.33, 0.018], [-0.33, 11.494, -0.083], [0.018, -0.083, 11.856]], "sites_fractional": [["O", 0.9068, 0.78, 0.6999], ["O", 0.3842, 0.8873, 0.5871], ["O", 0.1513, 0.5955, 0.0396], ["Si", 0.3694, 0.6803, 0.3569], ["La", 0.8601, 0.7698, 0.8908], ["O", 0.9035, 0.5694, 0.8652], ["O", 0.8537, 0.854, 0.2224], ["Si", 0.7628, 0.7391, 0.2126], ["La", 0.6229, 0.789, 0.4655], ["O", 0.5956, 0.2104, 0.7703], ["La", 0.231, 0.9778, 0.0759], ["O", 0.9593, 0.7463, 0.061], ["O", 0.2427, 0.6744, 0.4018], ["La", 0.6734, 0.0807, 0.9052], ["La", 0.0205, 0.8756, 0.5261], ["La", 0.9811, 0.2219, 0.651], ["Si", 0.1516, 0.6128, 0.486], ["O", 0.144, 0.6347, 0.8194], ["Si", 0.2935, 0.2352, 0.1039], ["O", 0.4204, 0.3377, 0.8489], ["O", 0.2233, 0.8068, 0.9483], ["O", 0.0379, 0.4829, 0.6952], ["Si", 0.6217, 0.2934, 0.3956], ["Si", 0.953, 0.0373, 0.9443], ["O", 0.5277, 0.3939, 0.3771], ["O", 0.8264, 0.6268, 0.2472], ["O", 0.01, 0.9308, 0.8715], ["La", 0.7258, 0.0368, 0.2302], ["O", 0.6334, 0.2215, 0.2801], ["O", 0.3975, 0.329, 0.1244], ["O", 0.5545, 0.5473, 0.061], ["O", 0.8681, 0.101, 0.8697], ["O", 0.14, 0.8542, 0.6865], ["O", 0.3931, 0.0867, 0.6959], ["O", 0.7063, 0.0053, 0.4289], ["Si", 0.9569, 0.8684, 0.1308], ["Si", 0.6204, 0.7674, 0.7869], ["O", 0.2332, 0.4544, 0.258], ["O", 0.1832, 0.3109, 0.0619], ["O", 0.5893, 0.2622, 0.9767], ["O", 0.6898, 0.7189, 0.6742], ["La", 0.337, 0.879, 0.7939], ["O", 0.4683, 0.9555, 0.9224], ["O", 0.0367, 0.6768, 0.4788], ["O", 0.6146, 0.9821, 0.0822], ["O", 0.5941, 0.1986, 0.4975], ["Si", 0.4469, 0.0242, 0.5936], ["Si", 0.0936, 0.9595, 0.7601], ["O", 0.0094, 0.4854, 0.2697], ["O", 0.4008, 0.0453, 0.4622], ["Si", 0.6751, 0.0893, 0.5334], ["O", 0.2084, 0.9314, 0.4404], ["O", 0.3043, 0.1513, 0.9944], ["O", 0.9311, 0.3149, 0.4718], ["O", 0.6088, 0.4317, 0.8135], ["La", 0.5966, 0.3644, 0.1374], ["La", 0.443, 0.5312, 0.7687], ["O", 0.494, 0.7551, 0.748], ["La", 0.6917, 0.3475, 0.6498], ["O", 0.7714, 0.1479, 0.6095], ["O", 0.008, 0.1056, 0.4268], ["Si", 0.2107, 0.6663, 0.936], ["O", 0.1738, 0.2156, 0.5953], ["O", 0.8906, 0.9538, 0.0407], ["O", 0.5188, 0.7724, 0.0392], ["O", 0.3952, 0.651, 0.2314], ["O", 0.7251, 0.7142, 0.0784], ["O", 0.5792, 0.0025, 0.5986], ["O", 0.3986, 0.9304, 0.1374], ["O", 0.3353, 0.6188, 0.9181], ["Si", 0.3359, 0.9099, 0.4579], ["Si", 0.6031, 0.6722, 0.0212], ["Si", 0.8178, 0.7031, 0.6284], ["Si", 0.0753, 0.2566, 0.9914], ["O", 0.2063, 0.6163, 0.6107], ["O", 0.1981, 0.0279, 0.82], ["La", 0.2657, 0.2264, 0.78], ["Si", 0.1631, 0.5402, 0.7196], ["O", 0.8928, 0.213, 0.2607], ["La", 0.2134, 0.1521, 0.4184], ["O", 0.0167, 0.025, 0.6718], ["La", 0.8642, 0.5266, 0.4114], ["O", 0.0914, 0.2879, 0.3276], ["O", 0.1279, 0.4767, 0.4513], ["O", 0.2557, 0.4493, 0.7425], ["La", 0.3305, 0.5193, 0.1043], ["Si", 0.496, 0.9117, 0.0495], ["O", 0.7259, 0.3712, 0.443], ["Si", 0.8594, 0.2732, 0.1378], ["O", 0.5291, 0.4658, 0.5907], ["O", 0.6388, 0.6681, 0.8852], ["O", 0.8415, 0.5623, 0.6429], ["O", 0.7784, 0.1717, 0.0844], ["O", 0.0839, 0.2749, 0.8584], ["O", 0.82, 0.7455, 0.4997], ["O", 0.969, 0.3136, 0.0581], ["Si", 0.9717, 0.2279, 0.3754], ["O", 0.4071, 0.8209, 0.3833], ["O", 0.6617, 0.7907, 0.2815], ["O", 0.0684, 0.9223, 0.1801], ["Si", 0.9137, 0.4976, 0.7483], ["Si", 0.5414, 0.5118, 0.4633], ["La", 0.9602, 0.5425, 0.0907], ["O", 0.2599, 0.1553, 0.2121], ["O", 0.8019, 0.3955, 0.1533], ["O", 0.0503, 0.1149, 0.0116], ["Si", 0.5496, 0.3091, 0.8563], ["O", 0.8607, 0.3664, 0.7439], ["O", 0.4478, 0.6103, 0.4443], ["O", 0.692, 0.8799, 0.8328], ["O", 0.6554, 0.5892, 0.4419], ["Si", 0.12, 0.4301, 0.3199]]}, "run_times": ["r²SCAN and HSE06 on the channel in our DFT code, 2 runs (3 to 12 atoms): 8 to 30 s each on 16 vCPUs (AMD EPYC, Intel Xeon).", "melt, quench and vibrations of the glass with PET-MAD, 6 runs (112 atoms): 1,949 to 2,708 s each on 4 vCPUs (AMD EPYC).", "r²SCAN relaxation of the glass in our DFT code, 6 runs (112 atoms): 209 to 543 s each on 16 vCPUs (AMD EPYC).", "levels of the glass in our DFT code, once with HSE06 and twice with dielectric-dependent PBE0, 6 runs (112 atoms): 307 to 638 s each on 16 vCPUs (AMD EPYC).", "melt and quench of the film with PET-MAD, 16 runs (124 atoms): 899 to 2,274 s each on 4 vCPUs (AMD EPYC, Intel Xeon).", "relaxation of the sheet on the film with PET-MAD and D3, 16 runs (160 atoms): 466 to 1,308 s each on 4 vCPUs (AMD EPYC).", "r²SCAN+rVV10 relaxation of the stack in our DFT code, 16 runs (160 atoms): 60 to 204 s each on 16 vCPUs (AMD EPYC, Intel Xeon)."]}